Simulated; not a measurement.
{"formula": "Ti4NSe5", "space_group": "C2/m", "property": "electric field gradients and quadrupole couplings", "method": {"name": "r²SCAN", "program": "dft", "known_error": "In our tests on 74 crystals, 83 quadrupole couplings of various elements lay typically 10% from the measured ones, and within 25% four times in five, though small ones can be far off."}, "notes": ["The gradients are for atoms at rest. Vzz is the tensor's principal value of largest size. A coupling is the size of eQVzz/h, for the isotope's tabulated quadrupole moment Q (Stone, IAEA, INDC(NDS)-0833, 2021). A site's number counts its element's sites in the structure's order."], "values": {"sites": {"Ti1": {"Vzz_1e21_V_per_m2": 3.16, "asymmetry": 0.63, "isotope": "49Ti", "quadrupole_coupling_size_MHz": 18.9, "highest_NQR_line_MHz": 3.87}, "Ti2": {"Vzz_1e21_V_per_m2": -4.42, "asymmetry": 0.17, "isotope": "49Ti", "quadrupole_coupling_size_MHz": 26.4, "highest_NQR_line_MHz": 5.64}, "N": {"Vzz_1e21_V_per_m2": -2.36, "asymmetry": 0.21, "Vzz_axis": "towards a neighbouring Ti", "isotope": "14N", "quadrupole_coupling_size_MHz": 1.17, "highest_NQR_line_MHz": 0.939}, "Se1": {"Vzz_1e21_V_per_m2": -11.8, "asymmetry": 0.4}, "Se2": {"Vzz_1e21_V_per_m2": 5.51, "asymmetry": 0.56}, "Se3": {"Vzz_1e21_V_per_m2": -2.88, "asymmetry": 0.79}}}, "structure": {"cell": {"a": 15.707, "b": 3.39, "c": 7.048, "beta": 102.41}, "sites": [["Ti", "4i", 0.1341, 0, 0.0666], ["Ti", "4i", 0.4991, 0, 0.2124], ["N", "2a", 0, 0, 0], ["Se", "2c", 0, 0, 0.5], ["Se", "4i", 0.3335, 0, 0.1724], ["Se", "4i", 0.3385, 0, 0.6677]], "relaxed_in": "r²SCAN", "starting_structure": "a calculated one from the Alexandria database"}, "ground_state": {"method": "r²SCAN", "program": "dft", "energy_above_hull_meV_per_atom": 118, "magnetic_order": "none"}, "notes_on_the_results": {"notes": ["By Löwdin's projections, N's p orbital along the axis of Vzz holds 1.45 electrons, and the two across it 1.41 each on average. These counts move charge from anions to cations, so they compare only between sites with like neighbours, and to about 0.03 electron. In our tests an imbalance of under 0.2 electron followed the gradient poorly.", "At Ti1, Ti2, Se1, Se2 and Se3, a coarser mesh of k-points may change the gradient by up to a quarter, or by 0.04 × 10²¹ V/m² where it is small."]}, "run_times": {"this_property": ["r²SCAN single point with electric field gradients, 2 runs (10 atoms): 23 s (1,120 k-points) and 38 s (2,304 k-points) on 16 vCPUs (AMD EPYC).", "r²SCAN single point (10 atoms, 576 k-points): 16 s on 16 vCPUs (AMD EPYC).", "Together these used 21 vCPU-minutes."]}}